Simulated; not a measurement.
{"series": "Binding of C₃H₂O₄²⁻, to give Mn(II) with n × malonate, at a net charge of +2 − 2n", "what_changes": "the number of ligands, n", "about": "These values are gathered from the members' own records, and the series may have further members that aren't given here. A pair of members is compared in the methods that have both. The methods disagree on it if two put it in opposite orders, each by more than any stated margin, and it's otherwise too close to tell if one is within that margin. Signs are counted likewise. A percentage is null where the mean size is within the margin. Agreement between methods doesn't show that they're right.", "quantities": [{"quantity": "log₁₀ K of binding, with 12 outer waters", "methods_and_checks": ["Single points in def2-TZVPD and SMD water, with any CCSD(T) in a local approximation (DLPNO) and near its basis limit, on B3LYP-D4's structures and vibrations of the lowest forms that a learned potential proposed, at 25 °C. Any CCSD(T) has ωB97M-V's outer waters. All methods share their arrangements, which scatter by about 6 kJ/mol a solute, so small differences between members may be chance. Against 553 binding constants that were measured, or follow from measured constants, ωB97M-V's values with 12 outer waters were 2.5 powers of ten off on average (50% of their mean size), with a mean error of +1.8. The other methods' average misses were: PBE0-D3(BJ) 3.3, r²SCAN-D4 2.9, CCSD(T) 2.5 (on 131). Between like-charged cases that differ only in the ion or the ligand, the 2741 changes were off by 67% of their measured mean size, and 92% of the 1754 of a power of ten or more had the right sign. Within one oxidation state, the 2708 changes were off by 67% of their measured mean size, and 92% of the 1736 of a power of ten or more had the right sign. The check of ωB97M-V, whose marks were 2 powers of ten, 50% and 85%, was missed."], "members": [{"member": "n = 1", "note": "[Mn(H₂O)₆]²⁺ + C₃H₂O₄²⁻ ⇌ [Mn(C₃H₂O₄)(H₂O)₄] + 2 H₂O.", "ωB97M-V": 4.6, "PBE0-D3(BJ)": 6.3, "r²SCAN-D4": 6.0}, {"member": "n = 2", "note": "[Mn(C₃H₂O₄)(H₂O)₄] + C₃H₂O₄²⁻ ⇌ [Mn(C₃H₂O₄)₂(H₂O)₂]²⁻ + 2 H₂O.", "ωB97M-V": 1.9, "PBE0-D3(BJ)": 2.0, "r²SCAN-D4": 1.6}], "agreement": {"margin": 0.5, "all methods": {"on_each_member's_sign": {"agree": 2, "disagree": 0}, "on_each_pair's_order": {"agree": 1, "disagree": 0}}, "PBE0-D3(BJ) against ωB97M-V": {"on_each_member's_sign": {"agree": 2, "disagree": 0}, "on_each_pair's_order": {"agree": 1, "disagree": 0}, "mean_difference": 0.9, "mean_absolute_difference_as_percent_of_the_mean_size": 27.7, "mean_absolute_difference_in_changes_between_members_as_percent_of_their_mean_size": 59.3}, "r²SCAN-D4 against ωB97M-V": {"on_each_member's_sign": {"agree": 2, "disagree": 0}, "on_each_pair's_order": {"agree": 1, "disagree": 0}, "mean_difference": 0.55, "mean_absolute_difference_as_percent_of_the_mean_size": 26.2, "mean_absolute_difference_in_changes_between_members_as_percent_of_their_mean_size": 63.0}}}, {"quantity": "log₁₀ K of binding, with no outer waters", "methods_and_checks": ["Single points in def2-TZVPD and SMD water, with any CCSD(T) in a local approximation (DLPNO) and near its basis limit, on B3LYP-D4's structures and vibrations of the lowest forms that a learned potential proposed, at 25 °C. Each species' form was chosen by ωB97M-V, allowing for outer waters, and so needn't be its lowest without them, or in another method. Against 553 binding constants that were measured, or follow from measured constants, ωB97M-V's values with no outer waters were 9.3 powers of ten off on average (185% of their mean size), with a mean error of +9.3. The other methods' average misses were: PBE0-D3(BJ) 10.0, r²SCAN-D4 10.1, LC-ωPBE-D3(BJ) 10.4, CCSD(T) 9.1 (on 188). Between like-charged cases that differ only in the ion or the ligand, the 2741 changes were off by 121% of their measured mean size, and 93% of the 1754 of a power of ten or more had the right sign. Within one oxidation state, the 2708 changes were off by 120% of their measured mean size, and 93% of the 1736 of a power of ten or more had the right sign. The check of ωB97M-V, whose marks were 2 powers of ten, 50% and 85%, was missed."], "members": [{"member": "n = 1", "note": "[Mn(H₂O)₆]²⁺ + C₃H₂O₄²⁻ ⇌ [Mn(C₃H₂O₄)(H₂O)₄] + 2 H₂O.", "ωB97M-V": 12.4, "PBE0-D3(BJ)": 12.7, "r²SCAN-D4": 13.0, "LC-ωPBE-D3(BJ)": 12.8}, {"member": "n = 2", "note": "[Mn(C₃H₂O₄)(H₂O)₄] + C₃H₂O₄²⁻ ⇌ [Mn(C₃H₂O₄)₂(H₂O)₂]²⁻ + 2 H₂O.", "ωB97M-V": 9.2, "PBE0-D3(BJ)": 9.1, "r²SCAN-D4": 9.5, "LC-ωPBE-D3(BJ)": 9.4}], "agreement": {"margin": 0.5, "all methods": {"on_each_member's_sign": {"agree": 2, "disagree": 0}, "on_each_pair's_order": {"agree": 1, "disagree": 0}}, "PBE0-D3(BJ) against ωB97M-V": {"on_each_member's_sign": {"agree": 2, "disagree": 0}, "on_each_pair's_order": {"agree": 1, "disagree": 0}, "mean_difference": 0.1, "mean_absolute_difference_as_percent_of_the_mean_size": 1.9, "mean_absolute_difference_in_changes_between_members_as_percent_of_their_mean_size": 12.5}, "r²SCAN-D4 against ωB97M-V": {"on_each_member's_sign": {"agree": 2, "disagree": 0}, "on_each_pair's_order": {"agree": 1, "disagree": 0}, "mean_difference": 0.45, "mean_absolute_difference_as_percent_of_the_mean_size": 4.2, "mean_absolute_difference_in_changes_between_members_as_percent_of_their_mean_size": 9.4}, "LC-ωPBE-D3(BJ) against ωB97M-V": {"on_each_member's_sign": {"agree": 2, "disagree": 0}, "on_each_pair's_order": {"agree": 1, "disagree": 0}, "mean_difference": 0.3, "mean_absolute_difference_as_percent_of_the_mean_size": 2.8, "mean_absolute_difference_in_changes_between_members_as_percent_of_their_mean_size": 6.2}}}, {"quantity": "the product's shortest bond from the centre to that ligand, in Å", "methods_and_checks": ["B3LYP-D4 in C-PCM water, with no outer waters. Each species' form was chosen by ωB97M-V, allowing for outer waters, and so needn't be its lowest without them, or in another method."], "members": [{"member": "n = 1", "note": "In [Mn(C₃H₂O₄)(H₂O)₄].", "B3LYP-D4": 2.112}, {"member": "n = 2", "note": "In [Mn(C₃H₂O₄)₂(H₂O)₂]²⁻.", "B3LYP-D4": 2.145}]}]}